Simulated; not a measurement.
{"formula": "SrAu3Ge", "space_group": "I4mm", "property": "electric field gradients and quadrupole couplings", "method": {"name": "r²SCAN", "program": "dft", "known_error": "These runs use's own PAW data, which differ from the ground state's."}, "notes": ["The gradients are for atoms at rest. Vzz is the tensor's principal value of largest size. A coupling is the size of eQVzz/h, for the isotope's tabulated quadrupole moment Q (Stone, IAEA, INDC(NDS)-0833, 2021). A site's number counts its element's sites in the structure's order.", "Spin–orbit coupling is left out, which can move the gradients at and beside Au. In our tests it moved some heavy elements' by next to nothing, and Bi's in Bi₂Se₃ by over half."], "caution": "Some of these results are doubtful; see the notes after them.", "values": {"sites": {"Sr": {"Vzz_1e21_V_per_m2": -1.76, "asymmetry": 0.0, "isotope": "87Sr", "quadrupole_coupling_size_MHz": 13.0, "highest_NQR_line_MHz": 2.16}, "Au1": {"Vzz_1e21_V_per_m2": -14.1, "asymmetry": 0.0, "Vzz_axis": "along c (towards a neighbouring Ge)", "isotope": "197Au", "quadrupole_coupling_size_MHz": 186, "highest_NQR_line_MHz": 93.2}, "Au2": {"Vzz_1e21_V_per_m2": 15.3, "asymmetry": 0.79, "Vzz_axis": "along c", "isotope": "197Au", "quadrupole_coupling_size_MHz": 202, "highest_NQR_line_MHz": 111}, "Ge": {"Vzz_1e21_V_per_m2": 0.85, "asymmetry": 0.0, "isotope": "73Ge", "quadrupole_coupling_size_MHz": 4.02, "highest_NQR_line_MHz": 0.67}}}, "structure": {"cell": {"a": 4.696, "c": 10.099}, "sites": [["Sr", "2a", 0, 0, 0], ["Au", "2a", 0, 0, 0.3989], ["Au", "4b", 0, 0.5, 0.2427], ["Ge", "2a", 0, 0, 0.6444]], "relaxed_in": "r²SCAN", "starting_structure": "a guess, made by putting other elements into another crystal's structure, and relaxing or resizing it with learned potentials"}, "ground_state": {"method": "r²SCAN", "program": "dft", "energy_above_hull_meV_per_atom": 19, "magnetic_order": "none"}, "notes_on_the_results": {"notes": ["By Löwdin's projections in the DFT code, Au1's d orbitals hold 9.69 electrons, and dxy + dx²−y² − (dxz + dyz)/2 − dz² is +0.06, with z along the axis of Vzz; Au2's d orbitals hold 9.68 electrons, and dxy + dx²−y² − (dxz + dyz)/2 − dz² is −0.02, with z along the axis of Vzz. These counts move charge from anions to cations, so they compare only between sites with like neighbours, and to about 0.03 electron. A positive imbalance makes Vzz more positive, but uneven p orbitals, which aren't counted, often outweigh it.", "The gradient at Au1 and Au2 is less sure than the known error says. Those of linear gold(I) were 11 to 38% too small, and those of square-planar gold(III) up to 1.9 mm/s off, most of all where the measured one is near zero.", "At Sr and Ge, a coarser mesh of k-points may change the gradient by up to a quarter, or by 0.04 × 10²¹ V/m² where it is small.", "The remaining notes are on the crystal's structure and ground state.", "The crystal lies 19 meV per atom above another structure of this formula, a measured one (COD 4117645) in space group P4/nmm."]}, "run_times": {"this_property": ["r²SCAN single point with electric field gradients (5 atoms, 3,888 k-points): 94 s on 4 vCPUs (Intel Xeon).", "r²SCAN single point with electric field gradients on a coarser k-mesh as a check (5 atoms, 2,025 k-points): 58 s on 4 vCPUs (Intel Xeon).", "r²SCAN single point (5 atoms, 864 k-points): 23 s on 4 vCPUs (Intel Xeon).", "Together these used 12 vCPU-minutes."]}}